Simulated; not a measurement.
{"material": "amorphous SiO₂/largely crystalline HfO₂ with an oxide layer of 50% Al and 50% Ta, at 10.9×10¹⁴ cations/cm²", "family": "thinner and thicker dipole layers between amorphous silica and largely crystalline hafnia", "design": {"dopant": "Ta", "codopant": "Al", "share": 50, "cations": 12}, "added_cations_1e14_per_cm2": {"Al": 5.44, "Ta": 5.44}, "method": "Learned potentials made this structure. NEP89 quenched the two films, and PET-MAD relaxed them, and then, with every mass set to 25 u, melted the middle of the stack at 5000 K, held it at 3200 K for 4.5 ps, cooled it to 1400 K in 9 ps and then to 100 K, and relaxed it. r²SCAN at 500 eV (PAW, Γ point, dipole correction) then relaxed it for up to 12 steps, towards 0.12 eV/Å. Atoms tagged 0 stayed where the potentials put them, and those tagged 2 moved as one body. The undoped stacks' and crystalline oxides' values were calculated beforehand in the DFT code, with the same PAW files. A threshold shift is the vacuum step of a blank, which is the same stack with a layer of HfO₂, less this stack's. The blank's layer has as many cations as this one. What HSE06 adds to the blank is taken from a blank with eight. No cell was tested for whether bonds still join the silica to the hafnia.", "check_against_measurements": "At this dose the method failed its check. With La, Al and Y, mean shifts from the blank were 0.37 V off, where predicting no shift gives 0.29, though the three came out in the measured order. From the stack with no layer, which wasn't the check's zero, they were 0.20 V off. The measured values were interpolated or scaled from other doses, and the other elements and quantities are unchecked at this one. Measured with Al alone, in other stacks: +40 mV for each 10¹⁴/cm² (Suarez-Segovia et al., IEEE Electron Device Letters), and +0.12 V for 0.56 nm of its oxide (Zheng et al., IEEE Transactions on Electron Devices, 2022). Measured with Ta alone, in other stacks: about +0.1 V from a cap of unknown dose (Sato et al., VLSI Symposium 2008).", "limits": "There is no silicon channel, gate metal or fixed charge, and the layer was put at the interface by hand. The potentials have no explicit long-range electrostatics. PET-MAD's energies favour large dipoles more than r²SCAN's do, so it probably exaggerates differences between layers. The slab's free faces can set its gap. The melt's height is fixed by an assumed volume for each oxide, which the added thickness mostly repeats.", "note": "This is one small glass. Its step scatters from glass to glass by 0.6 to 1.2 V, depending on the layer, so only the mean of many is a prediction. A state's shares are as the DFT code divides it among the atoms, and another division would give other shares.", "zero_of_the_shifts": "The blank only adds HfO₂ to HfO₂, which should shift nothing, yet its vacuum step lies 0.41 ± 0.05 V from that of the stack with no layer, for an unknown cause. So the zero of these shifts is unsure by about that much, and those from the blank were mostly more negative than the measured ones.", "threshold_shift_of_all_cells_V": {"mean": 0.024, "standard_error": 0.073, "cells": 128, "mean_from_the_stack_with_no_layer": 0.434}, "r2SCAN": {"vacuum_step_hafnia_less_silica_eV": -0.829, "slab_gap_eV": 4.091, "highest_filled_state_shares": {"Si": 0.0, "O": 0.95, "Hf": 0.04, "Ta": 0.01, "Al": 0.01}, "lowest_empty_state_shares": {"Si": 0.0, "O": 0.38, "Hf": 0.07, "Ta": 0.52, "Al": 0.02}, "threshold_shift_V": -1.164, "largest_force_left_eV_per_angstrom": 0.119, "dopants": {"Al": {"effective_coordination_number": 4.42, "oxygen_bond_angstrom": 1.819, "share_of_its_oxygens_on_Si": 0.33, "share_of_its_oxygens_on_Hf": 0.38}, "Ta": {"effective_coordination_number": 4.75, "oxygen_bond_angstrom": 1.922, "share_of_its_oxygens_on_Si": 0.17, "share_of_its_oxygens_on_Hf": 0.62}}, "Si_O_Si_bridges": 41, "oxygens_on_one_Si": 13, "O_O_bonds": 0}, "structure_from_the_learned_potentials": {"cell_angstrom": [10.5, 10.5, 31.0], "elements": "Si Si Si O O Si O Si O O O O O Si O Si O Si O O O Si O O Si O O O O O Si Si Si O Si Si O Si O O O O Si O Si O O O O O Si Si O O O Si Si O O O Si O O Si O O O O O O O O O O Hf O Hf Hf Hf O O Hf O O O O O O Hf Hf O Hf Hf O O Hf Hf O O Hf Hf Hf O O O Hf O Hf O Hf Hf O O O O O Hf O O Hf O O O O O O O O O O Hf O O O O O Hf O O Hf O O O Hf O O O O O O O Ta O O O Ta Ta O O O O Ta O O O Al Al Al O Ta O O Al O O O O Al Al Ta", "tags": "011111111000010101011101111100100011001111100111110000000001000010010111211122221121122112212122121221212111221211121122111121211211222121222221111111111111111111111111111111111111", "positions_angstrom": [[6.223, 4.49, 6.801], [6.189, 4.223, 9.91], [8.553, 2.527, 10.851], [8.778, 3.424, 17.942], [8.924, 6.001, 12.719], [1.557, 5.866, 10.702], [1.037, 5.031, 9.442], [9.311, 5.306, 14.147], [8.554, 3.81, 13.948], [4.187, 0.811, 6.151], [7.568, 8.087, 6.252], [6.368, 3.982, 8.329], [7.666, 4.291, 6.053], [3.399, 8.678, 13.832], [9.73, 7.758, 7.733], [4.6, 2.477, 11.64], [4.166, 2.169, 8.345], [5.764, 9.28, 12.06], [9.373, 4.705, 7.988], [8.758, 1.892, 12.286], [10.402, 0.354, 13.658], [0.65, 9.53, 13.168], [4.89, 8.663, 6.606], [8.402, 5.84, 15.365], [9.359, 7.312, 11.926], [6.342, 5.779, 10.141], [8.205, 7.57, 10.831], [6.698, 10.138, 11.017], [3.679, 10.112, 8.444], [10.27, 10.38, 7.461], [7.4, 0.062, 9.61], [9.988, 9.17, 8.475], [6.169, 7.696, 7.061], [6.127, 0.39, 8.626], [6.705, 7.302, 10.193], [8.738, 6.337, 16.845], [9.416, 6.224, 5.704], [9.2, 7.764, 6.199], [9.873, 3.336, 10.377], [1.941, 5.08, 11.98], [1.982, 9.5, 14.109], [0.256, 7.09, 10.961], [1.395, 8.369, 10.486], [8.571, 9.499, 9.152], [10.389, 3.931, 9.0], [5.68, 7.869, 11.301], [8.261, 1.407, 9.739], [7.381, 3.602, 10.779], [2.49, 7.184, 10.3], [6.613, 9.442, 13.444], [9.216, 4.729, 6.357], [3.746, 9.859, 6.824], [6.428, 7.874, 8.685], [5.076, 3.48, 6.196], [2.205, 9.547, 6.284], [0.645, 10.102, 6.128], [0.906, 2.618, 6.458], [0.977, 9.071, 9.095], [0.717, 1.18, 5.656], [4.813, 3.693, 10.552], [3.995, 2.358, 6.725], [5.842, 6.102, 6.763], [2.51, 2.918, 6.332], [4.596, 0.791, 9.107], [4.494, 1.103, 10.686], [0.59, 2.769, 8.078], [10.373, 3.712, 5.782], [1.327, 9.464, 11.643], [10.183, 8.895, 5.433], [4.23, 9.461, 12.623], [3.251, 2.631, 12.441], [2.857, 7.207, 13.503], [9.696, 4.633, 23.745], [4.685, 8.097, 20.972], [6.96, 7.587, 18.816], [1.125, 3.191, 21.407], [0.947, 0.498, 24.038], [6.196, 8.407, 25.135], [2.692, 3.16, 25.137], [6.196, 9.881, 23.746], [4.394, 0.802, 22.006], [7.654, 4.155, 19.409], [6.196, 1.908, 23.552], [7.573, 7.955, 20.815], [5.838, 2.472, 12.676], [4.444, 1.864, 25.51], [0.946, 1.869, 25.51], [7.176, 2.126, 19.447], [6.142, 1.698, 21.317], [9.696, 3.162, 25.138], [2.697, 9.883, 23.752], [0.793, 9.95, 19.908], [6.193, 3.159, 25.137], [6.213, 6.027, 19.947], [0.946, 7.117, 25.511], [9.699, 8.411, 25.139], [4.627, 4.63, 20.04], [2.696, 1.911, 23.552], [6.906, 10.01, 16.438], [4.446, 0.497, 24.037], [4.444, 5.745, 24.031], [3.196, 0.879, 16.835], [6.199, 7.157, 23.548], [2.949, 4.629, 14.677], [7.942, 1.864, 25.509], [9.774, 1.988, 21.399], [3.907, 2.869, 20.44], [0.714, 4.744, 20.187], [7.947, 7.114, 25.504], [0.945, 5.75, 24.035], [4.099, 9.502, 19.472], [0.942, 4.311, 25.564], [3.365, 2.877, 16.772], [4.365, 6.177, 16.593], [9.762, 6.231, 19.917], [4.444, 4.305, 25.558], [6.75, 0.56, 18.386], [0.898, 6.178, 21.871], [9.702, 1.913, 23.554], [2.697, 8.409, 25.137], [9.254, 3.771, 20.622], [10.142, 8.847, 21.104], [0.87, 3.662, 18.522], [7.877, 5.957, 22.034], [7.944, 4.306, 25.56], [2.614, 0.459, 19.852], [9.698, 9.883, 23.751], [7.994, 1.057, 21.882], [6.251, 3.71, 20.98], [6.195, 4.63, 23.745], [2.662, 1.753, 21.422], [7.763, 5.773, 18.03], [4.447, 7.112, 25.504], [2.695, 7.16, 23.55], [9.707, 7.163, 23.551], [3.02, 9.3, 17.565], [7.945, 5.745, 24.033], [4.547, 5.824, 21.92], [2.693, 4.633, 23.749], [7.946, 0.495, 24.037], [4.448, 9.554, 25.562], [7.945, 9.555, 25.563], [0.948, 9.559, 25.567], [2.881, 7.046, 21.405], [2.161, 7.263, 16.131], [2.708, 5.539, 20.014], [5.857, 3.908, 15.188], [10.286, 6.464, 17.166], [4.391, 8.718, 15.15], [0.737, 3.032, 13.303], [1.26, 1.035, 17.329], [9.021, 9.541, 17.078], [7.318, 1.491, 14.666], [10.194, 1.211, 19.556], [4.444, 0.847, 15.179], [9.833, 2.132, 13.928], [9.329, 7.197, 21.434], [0.873, 0.619, 21.854], [10.208, 8.93, 15.764], [5.198, 8.224, 18.17], [0.367, 5.602, 14.404], [6.098, 0.074, 14.883], [0.077, 9.001, 18.208], [4.781, 0.653, 17.997], [2.279, 8.49, 20.173], [2.054, 6.168, 14.696], [3.866, 7.909, 16.701], [6.818, 3.063, 13.988], [5.313, 4.178, 18.17], [4.5, 4.332, 16.374], [7.938, 9.443, 18.777], [5.857, 10.484, 20.105], [2.312, 3.842, 13.186], [8.798, 0.875, 17.302], [8.009, 7.825, 16.941], [10.182, 2.503, 15.753], [9.924, 8.432, 12.95], [0.734, 7.915, 16.851], [6.164, 6.94, 21.603], [10.322, 2.323, 17.674]]}, "structure_after_r2SCAN": {"cell_angstrom": [10.5, 10.5, 31.0], "elements": "Si Si Si O O Si O Si O O O O O Si O Si O Si O O O Si O O Si O O O O O Si Si Si O Si Si O Si O O O O Si O Si O O O O O Si Si O O O Si Si O O O Si O O Si O O O O O O O O O O Hf O Hf Hf Hf O O Hf O O O O O O Hf Hf O Hf Hf O O Hf Hf O O Hf Hf Hf O O O Hf O Hf O Hf Hf O O O O O Hf O O Hf O O O O O O O O O O Hf O O O O O Hf O O Hf O O O Hf O O O O O O O Ta O O O Ta Ta O O O O Ta O O O Al Al Al O Ta O O Al O O O O Al Al Ta", "tags": "011111111000010101011101111100100011001111100111110000000001000010010111211122221121122112212122121221212111221211121122111121211211222121222221111111111111111111111111111111111111", "positions_angstrom": [[6.223, 4.49, 6.801], [6.174, 4.207, 9.911], [8.538, 2.524, 10.826], [8.538, 3.27, 17.895], [8.874, 5.898, 12.646], [1.53, 5.839, 10.691], [1.048, 5.023, 9.406], [9.201, 5.211, 14.095], [8.456, 3.716, 13.902], [4.187, 0.811, 6.151], [7.568, 8.087, 6.252], [6.368, 3.982, 8.329], [7.666, 4.291, 6.053], [3.318, 8.609, 13.808], [9.73, 7.758, 7.733], [4.578, 2.426, 11.63], [4.166, 2.169, 8.345], [5.728, 9.25, 12.041], [9.373, 4.705, 7.988], [8.728, 1.823, 12.228], [10.302, 0.253, 13.666], [0.574, 9.451, 13.176], [4.89, 8.663, 6.606], [8.258, 5.767, 15.273], [9.307, 7.232, 11.899], [6.241, 5.767, 10.136], [8.155, 7.529, 10.816], [6.689, 10.114, 11.013], [3.679, 10.112, 8.444], [10.27, 10.38, 7.461], [7.394, 0.058, 9.612], [9.988, 9.17, 8.475], [6.169, 7.696, 7.061], [6.127, 0.39, 8.626], [6.655, 7.275, 10.18], [8.519, 6.21, 16.791], [9.416, 6.224, 5.704], [9.2, 7.764, 6.199], [9.868, 3.336, 10.374], [1.854, 5.02, 11.964], [1.913, 9.45, 14.107], [0.208, 7.042, 10.926], [1.353, 8.34, 10.484], [8.571, 9.499, 9.152], [10.389, 3.931, 9.0], [5.609, 7.864, 11.253], [8.23, 1.424, 9.699], [7.387, 3.627, 10.778], [2.458, 7.163, 10.317], [6.577, 9.341, 13.422], [9.216, 4.729, 6.357], [3.746, 9.859, 6.824], [6.428, 7.874, 8.685], [5.076, 3.48, 6.196], [2.205, 9.547, 6.284], [0.645, 10.102, 6.128], [0.906, 2.618, 6.458], [0.977, 9.071, 9.095], [0.717, 1.18, 5.656], [4.814, 3.635, 10.545], [3.995, 2.358, 6.725], [5.842, 6.102, 6.763], [2.51, 2.918, 6.332], [4.596, 0.791, 9.107], [4.464, 1.052, 10.686], [0.59, 2.769, 8.078], [10.373, 3.712, 5.782], [1.258, 9.414, 11.653], [10.183, 8.895, 5.433], [4.19, 9.422, 12.636], [3.224, 2.593, 12.415], [2.74, 7.154, 13.459], [9.323, 4.444, 23.664], [4.342, 7.918, 20.916], [6.702, 7.427, 18.744], [0.786, 3.002, 21.344], [0.574, 0.309, 23.957], [5.822, 8.218, 25.054], [2.318, 2.971, 25.056], [5.822, 9.691, 23.665], [4.035, 0.588, 21.922], [7.364, 4.002, 19.315], [5.822, 1.719, 23.471], [7.238, 7.799, 20.747], [5.818, 2.369, 12.648], [4.07, 1.674, 25.429], [0.572, 1.679, 25.429], [6.867, 1.969, 19.367], [5.769, 1.552, 21.233], [9.322, 2.973, 25.056], [2.324, 9.694, 23.671], [0.478, 9.763, 19.887], [5.819, 2.97, 25.056], [5.876, 5.884, 19.844], [0.572, 6.927, 25.43], [9.325, 8.222, 25.058], [4.322, 4.453, 19.969], [2.323, 1.722, 23.471], [6.673, 9.882, 16.394], [4.072, 0.307, 23.956], [4.07, 5.556, 23.95], [2.978, 0.76, 16.732], [5.825, 6.968, 23.467], [2.844, 4.573, 14.622], [7.568, 1.675, 25.428], [9.416, 1.8, 21.325], [3.653, 2.672, 20.422], [0.371, 4.554, 20.139], [7.573, 6.924, 25.423], [0.572, 5.561, 23.954], [3.791, 9.363, 19.432], [0.568, 4.121, 25.483], [3.163, 2.756, 16.639], [4.165, 6.058, 16.566], [9.37, 6.009, 19.846], [4.071, 4.116, 25.477], [6.477, 0.382, 18.349], [0.523, 5.988, 21.792], [9.328, 1.724, 23.473], [2.323, 8.22, 25.056], [8.93, 3.579, 20.572], [9.805, 8.633, 21.035], [0.628, 3.482, 18.488], [7.502, 5.784, 21.948], [7.57, 4.117, 25.479], [2.29, 0.297, 19.785], [9.325, 9.694, 23.67], [7.628, 0.902, 21.8], [5.956, 3.566, 20.891], [5.821, 4.441, 23.664], [2.327, 1.581, 21.346], [7.496, 5.617, 17.923], [4.074, 6.922, 25.423], [2.321, 6.971, 23.469], [9.333, 6.973, 23.47], [2.768, 9.162, 17.506], [7.571, 5.556, 23.952], [4.206, 5.64, 21.832], [2.319, 4.444, 23.668], [7.572, 0.306, 23.956], [4.074, 9.364, 25.481], [7.571, 9.366, 25.482], [0.574, 9.37, 25.486], [2.543, 6.863, 21.324], [1.965, 7.159, 16.076], [2.375, 5.351, 19.962], [5.72, 3.805, 15.159], [10.062, 6.349, 17.149], [4.274, 8.613, 15.138], [0.696, 2.914, 13.297], [1.045, 0.924, 17.225], [8.774, 9.397, 17.007], [7.203, 1.381, 14.659], [9.909, 1.042, 19.484], [4.297, 0.759, 15.105], [9.758, 2.045, 13.893], [8.984, 6.995, 21.371], [0.527, 0.426, 21.782], [10.003, 8.791, 15.725], [4.953, 8.118, 18.12], [0.255, 5.489, 14.367], [5.944, -0.017, 14.824], [-0.18, 8.866, 18.158], [4.497, 0.532, 17.957], [1.962, 8.321, 20.111], [1.921, 6.097, 14.641], [3.679, 7.799, 16.669], [6.734, 2.962, 14.006], [5.062, 4.007, 18.108], [4.314, 4.216, 16.293], [7.697, 9.284, 18.719], [5.563, 10.31, 20.05], [2.234, 3.763, 13.144], [8.56, 0.731, 17.237], [7.763, 7.684, 16.87], [9.984, 2.416, 15.716], [9.873, 8.334, 12.937], [0.532, 7.794, 16.824], [5.819, 6.779, 21.514], [10.082, 2.148, 17.643]]}, "run_times": ["melt and quench of 2 cells with the learned potential PET-MAD, 64 runs (180 atoms): 3,320 to 6,117 s each on 4 vCPUs (AMD EPYC, Intel Xeon).", "r²SCAN relaxation, 128 runs (180 atoms): 128 to 906 s each on 16 vCPUs (AMD EPYC, Intel Xeon).", "HSE06 single point, 4 runs (180 atoms): 454 to 671 s each on 16 vCPUs (AMD EPYC)."]}